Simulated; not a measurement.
{"formula": "AlTaO4", "space_group": "Pnc2", "property": "spontaneous polarisation and its reversal", "method": {"name": "r²SCAN, by the Berry phase along a path from a relaxed non-polar structure, at 0 K", "program": "The DFT code, with our own scripts for that structure, the path, the branch and the barrier", "known_error": "In our tests on 22 ferroelectric phases, the polarisation at 0 K was typically 28% from the one measured at finite temperature and usually too high, by half or more in all five with barriers under 5 meV per atom. At worst it was 6.6 times the measured one in SrBi₂Ta₂O₉ and 3.5 times in Sn₂P₂S₆, or 1.9 and 2.3 times other published values, which we took up only after seeing those misses. No measurement tests the barrier or the field."}, "notes": ["The polarisation by this route is the change from the reference, a non-polar structure halfway to the reversed crystal, on the one branch that the Berry phase follows over 7 points of a path from there to the crystal, which are interpolated and not relaxed. It is the charge that this route carries, and one that moves other atoms, or turns whole molecules, can give another size or the opposite sign.", "The reference was relaxed with its symmetry held, and is given with its own axes, origin and order of sites.", "The shifts of the crystal's sites run from the reference to the crystal, and are measured from the mean of the O atoms.", "The reference is the top of the path. Another route could be easier.", "References were sought only in the crystal's primitive cell. An antipolar order that needs a larger cell wasn't tried, and could lie far lower, even below the crystal.", "The values leave out spin–orbit coupling.", "The remaining notes are on the crystal's structure and ground state.", "In a wide-gap oxide of Ti, V, Nb, Ta, Mo or W, the gap in r²SCAN is typically 0 to 15% below the measured edge of absorption, by our tests."], "caution": "Some of these results are doubtful; see the notes after them.", "values": {"spontaneous_polarisation_μC_per_cm2": null, "switching_barrier_upper_bound_meV_per_atom": 86.5, "polar_well_depth_upper_bound_meV_per_atom": 86.5, "ideal_switching_field_upper_bound_MV_per_cm": null, "polarisation_by_this_route_μC_per_cm2": 1.2, "its_components_along_the_axes_μC_per_cm2": {"c": -1.2}, "quanta_between_branches_μC_per_cm2": {"c": 72.3}, "shifts_along_the_polarisation_Å": {"Al": -0.51, "Ta": 0.33, "O1": -0.16, "O2": 0.16}, "reference_band_gap_eV": 3.47, "reference_energy_above_the_crystal_meV_per_atom": 86.5, "reference_structure": {"space_group": "Pban", "origin_choice": 2, "cell": {"a": 4.769, "b": 5.131, "c": 4.703}, "sites": [["Al", "2a", 0.25, 0.25, 0], ["Ta", "2c", 0.75, 0.25, 0.5], ["O", "8m", 0.0336, 0.0843, 0.2567]]}}, "structure": {"cell": {"a": 4.836, "b": 4.583, "c": 5.467}, "sites": [["Al", "2a", 0, 0, 0], ["Ta", "2b", 0.5, 0, 0.3481], ["O", "4c", 0.1715, 0.2343, 0.271], ["O", "4c", 0.3202, 0.7166, 0.5442]], "relaxed_in": "r²SCAN", "starting_structure": "a calculated one from the Alexandria database"}, "ground_state": {"method": "r²SCAN", "program": "dft", "energy_above_hull_meV_per_atom": 40, "magnetic_order": "none"}, "notes_on_the_results": {"notes": ["The polarisation is given as this route's and not as the crystal's, since the route carries so little charge for its barrier that a field is unlikely to drive it.", "No switching field is given, since the polarisation, as interpolated over 4 even steps, grows only slowly along part of the path, or falls there.", "The path has a gap at every point that was calculated.", "Another reference, in space group P2/c, lies 284 meV per atom above the crystal. Its unrelaxed path's barrier is 284 meV per atom. By that route the polarisation would be 34.9 μC/cm² along +c, since other atoms end in other places, and so more or less charge is carried across the crystal.", "Another reference, in space group Pmna, lies 347 meV per atom above the crystal. Its unrelaxed path's barrier is 347 meV per atom. By that route the polarisation would be 146 μC/cm² along −c, since other atoms end in other places, and so more or less charge is carried across the crystal.", "Another reference, in space group Pmna, lies 347 meV per atom above the crystal. Its unrelaxed path's barrier is 347 meV per atom. By that route the polarisation would be 143 μC/cm² along +c, since other atoms end in other places, and so more or less charge is carried across the crystal.", "The search went on to far references, which take a large shear, or a shift of over 1.2 Å for some atom or 0.56 Å as a root mean square. Their paths' values are printed only for comparison, since a real crystal may well not switch by so long a route.", "A far one, in space group P2_1/c, lies 203 meV per atom above the crystal. Its unrelaxed path's barrier is 464 meV per atom, and it carries 1.2 μC/cm².", "A far one, in space group P4/nbm, lies 497 meV per atom above the crystal. Its unrelaxed path's barrier is 497 meV per atom, and it carries 71.1 μC/cm².", "The remaining notes are on the crystal's structure and ground state.", "The crystal lies 40 meV per atom above another structure of this formula, a measured one (COD 9004254) in space group Pbcn."]}, "run_times": {"this_property": ["r²SCAN relaxation, 12 runs (12 atoms): from 8 s (72 k-points, 2 steps) to 24 s (80 k-points, 7 steps) on 4 vCPUs (Intel Xeon), summing to 3.1 min.", "r²SCAN relaxation (12 atoms, 250 k-points, 2 steps): 7 s on 16 vCPUs (Intel Xeon).", "r²SCAN single point, 5 runs (12 atoms): from 10 s (320 k-points) to 26 s (336 k-points) on 4 vCPUs (Intel Xeon), summing to 98 s.", "r²SCAN single point with band energies, 11 runs (12 atoms): from 5 s (96 k-points, bands at 8 k-points) to 21 s (72 k-points, bands at 110 k-points) on 4 vCPUs (Intel Xeon), summing to 1.9 min.", "r²SCAN single point with band energies (12 atoms, 72 k-points, bands at 151 k-points): 7 s on 16 vCPUs (Intel Xeon).", "r²SCAN single point with Berry-phase polarisation, 45 runs (12 atoms): from 6 s to 24 s (both of those: 150 k-points) on 4 vCPUs (Intel Xeon), summing to 9.2 min.", "The learned potential PET-OMat, screening of polarisation-switching paths (12 atoms, 2 paths): 15 s on 4 vCPUs (AMD EPYC).", "Together these used 68 vCPU-minutes."]}}